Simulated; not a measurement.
{"formula": "NiHfTe2", "space_group": "Cmce", "property": "relaxed structure and formation energy", "method": {"name": "r²SCAN+rVV10", "program": "dft", "known_error": "On layered crystals in our tests, it missed measured formation enthalpies by 0.08 eV per atom and volumes by 1.9% on average. Its competing phases and elements may have used any of our builds. Put on one zero, their energies agreed within 0.13 meV per atom in nine of ten, but about one magnetic run in fifty ended in another state."}, "notes": ["A learned potential took the relaxation's first steps, and DFT finished it. No distortion of lower symmetry was looked for, except any that an order of spins or orbitals brings, so the crystal may be unstable against one.", "The values with spin–orbit coupling rest on a further run, with no atom moved. All the others leave it out.", "The hull is built from a list of measured and predicted phases of these elements, in the same method. Most of those were relaxed by a learned potential and then loosely by DFT, which in a few left the potential's cell as it was.", "In our tests the cohesive energies of 22 transition metals missed by 0.4 eV per atom on average, and a compound carries its elements' errors in proportion.", "The states at the Fermi level are averaged over about 0.1 eV.", "A label such as Te1 counts that element's sites, in the structure's order."], "values": {"formation_energy_eV_per_atom": -0.733, "energy_above_hull_meV_per_atom": 77, "cohesive_energy_eV_per_atom": 4.88, "band_gap_eV": 0.0, "states_at_fermi_level_per_eV_per_atom": 0.17, "unenhanced_sommerfeld_coefficient_mJ_per_K2_per_mol_of_atoms": 0.41, "density_g_per_cm3": 8.39, "volume_Å3_per_atom": 24.35, "magnetic_order": "none", "formation_energy_with_spin_orbit_eV_per_atom": -0.729, "band_gap_with_spin_orbit_eV": 0.0, "states_at_fermi_level_with_spin_orbit_per_eV_per_atom": 0.15, "dimensions_of_bonding": 2, "is_polar": false, "nearest_neighbours_Å": {"Ni–Te": 2.56, "Ni–Hf": 2.64}, "neighbours": {"Ni": "4 Te (1 at 2.56, 2 at 2.57 and 1 at 2.64 Å), 1 Ni at 2.58 Å and 4 Hf (2 at 2.64 and 2 at 3.02 Å) [NiTe₄ tetrahedron, angles 96 to 120°]", "Hf": "4 Ni (2 at 2.64 and 2 at 3.02 Å), 6 Te (2 at 2.88, 2 at 2.90 and 2 at 3.23 Å) and 3 Hf (1 at 3.36 and 2 at 3.37 Å)", "Te1": "2 Ni at 2.57 Å (110° apart) and 2 Hf at 2.88 Å", "Te2": "2 Ni at 2.56 and 2.64 Å and 4 Hf (2 at 2.90 and 2 at 3.23 Å)"}, "lowest_mixture_of_other_formulas": [{"formula": "NiHf2Te4", "space_group": "Pm", "share_of_atoms": 0.875, "formation_energy_eV_per_atom": -0.86, "structure_is_from": "our own calculations"}, {"formula": "Ni", "share_of_atoms": 0.125}], "energy_above_that_mixture_meV_per_atom": 20}, "structure": {"cell": {"a": 7.971, "b": 14.758, "c": 6.625}, "sites": [["Ni", "8f", 0, 0.059, 0.1439], ["Hf", "8d", 0.2894, 0, 0], ["Te", "8e", 0.25, 0.1586, 0.25], ["Te", "8f", 0, 0.1089, 0.7613]], "relaxed_in": "r²SCAN+rVV10", "before_relaxation": {"source": "a calculated one from the Open Quantum Materials Database", "space_group": "Cmce", "cell": {"a": 8.024, "b": 15.453, "c": 6.664}, "sites": [["Ni", "8f", 0, 0.056, 0.1458], ["Hf", "8d", 0.29, 0, 0], ["Te", "8e", 0.25, 0.1522, 0.25], ["Te", "8f", 0, 0.1054, 0.7608]]}}, "notes_on_the_results": {"notes": ["Through its 4 Te, Ni shares faces with 2 Hf, edges with 1 Ni and 2 Hf, and corners with 2 Ni (Ni–Te–Ni 110°) and 2 Hf. Through its 6 Te, Hf shares faces with 2 Ni and 2 Hf, edges with 2 Ni and 2 Hf, and corners with 2 Ni and 4 Hf (Hf–Te–Hf 116°).", "The strongest bonds, judged by their lengths, form layers, and the shortest contact between those is Te–Te at 3.97 Å.", "The formation energy is relative to ferromagnetic fcc Ni, hcp Hf and trigonal Te.", "The crystal lies 77 meV per atom above another structure of this formula, one from our own calculations in space group P3m1. That structure has a formation energy of −0.810 eV per atom and 25.4 Å³ per atom, and is listed with 4 atoms in its primitive cell. On its own mesh of k-points, that structure's gap is 0.2 eV in r²SCAN+rVV10 (a full calculation, which looks between those k-points, may find it up to 1 eV narrower, or closed).", "No lower state came from starting with parallel or opposed spins.", "It has no gap, as the valence and conduction bands overlap, by at least 0.53 eV.", "With spin–orbit coupling it has no gap, as the valence and conduction bands overlap by at least 0.43 eV. Without it there is none, as they overlap by at least 0.53 eV. The two overlaps come from different k-points, so a change in them needn't all be the coupling's."]}, "run_times": {"relaxation_and_ground_state": ["The learned potential PET-OMat, first guess at the structure, which DFT may not use (16 atoms): 8 s on 4 vCPUs (AMD EPYC).", "r²SCAN+rVV10 single point, 6 runs (16 atoms): from 21 s (90 k-points, light settings) to 63 s (90 k-points, spin-polarised, light settings) on 4 vCPUs, summing to 3.5 min.", "r²SCAN+rVV10 single point, 4 runs (spin-polarised, light settings): from 18 s (16 atoms, 90 k-points) to 69 s (32 atoms, 45 k-points) on 16 vCPUs, summing to 2.4 min.", "r²SCAN+rVV10 relaxation, 2 runs (16 atoms): 18 s (240 k-points, 5 steps) and 27 s (120 k-points, 7 steps) on 16 vCPUs.", "r²SCAN+rVV10 single point with band energies, 3 runs (16 atoms, 120 k-points): from 47 s (bands at 10 k-points) to 1.9 min (bands at 114 k-points) on 4 vCPUs (Intel Xeon), summing to 3.7 min.", "r²SCAN+rVV10 single point with band energies (16 atoms, 120 k-points, bands at 348 k-points): 4 s on one H100 GPU.", "r²SCAN+rVV10 single point with density of states (16 atoms, 48 k-points, 384-point k-mesh for the density of states): 58 s on 4 vCPUs (Intel Xeon 6975P-C).", "r²SCAN+rVV10+SOC single point with density of states (16 atoms, 48 k-points, 384-point k-mesh for the density of states): 6 s on one H100 GPU.", "r²SCAN+rVV10+SOC single point with band energies (16 atoms, 48 k-points, bands at 12 k-points): 34 s on 16 vCPUs (AMD EPYC).", "Together these used 93 vCPU-minutes and 10 s of an H100."]}}